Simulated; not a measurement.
{"formula": "SrFe4Cm3O12", "space_group": "Pm", "property": "magnetic ground state among collinear orders", "method": {"name": "r²SCAN+U (U = 2.5 eV on Fe)", "program": "dft", "known_error": "On oxides and halides with a U in our tests, it told rightly whether a magnet has a net moment or is an antiferromagnet in 158 of 184, missed measured ordered moments by 0.3 μB on average, and gave an order to 10 of 11 that really have none."}, "notes": ["The moments are spins alone, and a site's is that within a sphere whose radius is about 0.4 of its atom's shortest bond.", "A label such as Fe1 counts that element's sites, in the structure's order.", "The values with spin–orbit coupling rest on a further run, with no atom moved and the spins started along c. All the others leave it out.", "The polarisation is averaged over about 0.1 eV.", "Moments that are too large can reverse the polarisation's sign, as they do in iron.", "Nearly all the compounds of Cm from which the hull is built are copies of like elements' compounds, so a missing competing phase is likelier than usual.", "The fillings of the 5f orbitals in these states weren't compared, so some of the difference between them may not be a coupling of the spins."], "caution": "Some of these results are doubtful; see the notes after them.", "structure": {"cell": {"a": 5.48, "b": 7.682, "c": 5.59, "beta": 90.12}, "sites": [["Sr", "1a", 0.0012, 0, 0.0031], ["Fe", "2c", 0.0065, 0.2494, 0.5437], ["Fe", "2c", 0.5124, 0.249, 0.0375], ["Cm", "1a", 0.5222, 0, 0.487], ["Cm", "1b", 0.0225, 0.5, 0.0949], ["Cm", "1b", 0.4969, 0.5, 0.5896], ["O", "1a", 0.0975, 0, 0.5509], ["O", "1a", 0.4439, 0, 0.065], ["O", "1b", 0.5993, 0.5, 0.0133], ["O", "1b", 0.9219, 0.5, 0.5232], ["O", "2c", 0.2185, 0.3017, 0.8294], ["O", "2c", 0.2931, 0.2995, 0.3273], ["O", "2c", 0.7068, 0.2094, 0.7391], ["O", "2c", 0.7901, 0.2154, 0.2579]], "relaxed_in": "r²SCAN+U (U = 2.5 eV on Fe)", "starting_structure": "a guess, made by putting other elements into another crystal's structure, with its cell estimated from like compounds, by learned potentials and a fit to DFT's volumes"}, "values": {"magnetic_order": "ferrimagnetic", "kind_of_order_is_decided_in_this_method": false, "net_moment_μB_per_formula_unit": 6.97, "magnetisation_T": 0.34, "site_moments_μB": {"Fe1": 3.83, "Fe2": -3.8, "Cm1": 6.4, "Cm2": -6.4, "Cm3": 6.41, "O1": 0.1, "O2": -0.11, "O3": -0.08, "O4": 0.08}, "spin_polarisation_at_fermi_level_percent": 2, "with_spin_orbit": {"sizes_of_spin_moments_μB": {"Fe": 3.82, "Cm": 6.2}, "net_spin_moment_μB_per_formula_unit": 6.76}, "without_it_on_the_same_k_points": {"sizes_of_spin_moments_μB": {"Fe": 3.81, "Cm": 6.4}, "net_spin_moment_μB_per_formula_unit": 6.97}, "list_of_orders": [{"order": "the ground state's order (spins opposed in all of the Cm1–Fe2 pairs at 3.18 Å, all of the Cm2–Fe1 pairs at 3.18 Å, all of the Cm3–Fe2 pairs at 3.19 Å, all of the Fe1–Fe2 pairs at 3.88 Å, all at 3.90 Å and all at 3.95 Å)", "energy_meV_per_magnetic_atom": -57}, {"order": "spins opposed in none of the Cm1–Fe2 pairs at 3.18 Å, all of the Cm2–Fe1 pairs at 3.18 Å, all of the Cm3–Fe2 pairs at 3.19 Å, all of the Fe1–Fe2 pairs at 3.88 Å, all at 3.90 Å and all at 3.95 Å", "energy_meV_per_magnetic_atom": -56}, {"order": "spins opposed in all of the Cm1–Fe2 pairs at 3.18 Å, all of the Cm2–Fe1 pairs at 3.18 Å, none of the Cm3–Fe2 pairs at 3.19 Å, all of the Fe1–Fe2 pairs at 3.88 Å, all at 3.90 Å and all at 3.95 Å", "energy_meV_per_magnetic_atom": -55}, {"order": "spins opposed in half of the Cm1–Fe2 pairs at 3.18 Å, half of the Cm2–Fe1 pairs at 3.18 Å, half of the Cm3–Fe2 pairs at 3.19 Å, all of the Fe1–Fe2 pairs at 3.88 Å, all at 3.90 Å and all at 3.95 Å", "energy_meV_per_magnetic_atom": -41}, {"order": "Cm opposed to Fe (spins opposed in all of the Cm1–Fe2 pairs at 3.18 Å, all of the Cm2–Fe1 pairs at 3.18 Å, all of the Cm3–Fe2 pairs at 3.19 Å, none of the Fe1–Fe2 pairs at 3.88 Å, none at 3.90 Å and none at 3.95 Å)", "energy_meV_per_magnetic_atom": -26}, {"order": "parallel spins", "energy_meV_per_magnetic_atom": 0}]}, "ground_state": {"method": "r²SCAN+U", "program": "dft", "energy_above_hull_meV_per_atom": 16}, "notes_on_the_results": {"notes": ["By their coarse meshes of k-points, the list's energies can be several meV off.", "The magnetic order is undecided, since the lowest states are too close to rank with confidence. One of them has a net moment of 20.8 μB per formula unit, and the values are for another. Spins are opposed in all of the Cm1–Fe2 pairs at 3.16 Å and in all of the Cm3–Fe2 pairs at 3.16 Å. The pairs that O bridges at over 140° are Fe–O–Fe at 3.83 to 3.97 Å (151 to 159°), 2/3 opposed; and Cm–O–Cm at 5.20 Å (161 to 165°), all opposed.", "This is the lowest state found from 48 collinear starts. The list's distances and energies, per Fe or Cm atom, are from rougher runs with fewer k-points, on the structure relaxed from parallel spins. With the two compared states relaxed and with the full k-points, this state lies 62 meV per Fe or Cm atom below parallel spins. The list leaves out further states, from −55 up.", "The electrons with a U may settle in several states, and this is the lowest that a search found in this cell.", "The ground state's Fermi level lies about 0.4 eV below a gap of about 1.6 eV, with 1 hole between them for every 20 atoms. A functional without exact exchange, or a high symmetry, can spread out a carrier that the real crystal traps.", "The crystal comes out as a metal with its U, which suits insulators: a U favours moments, and an order of charges or orbitals that would open a gap can be missed.", "Spin–orbit coupling takes the ground state's density of states at the Fermi level from 0.16 to 0.33 per eV per atom."]}}